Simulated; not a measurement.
{"step": "SiCl4* → SiCl3* + Cl*", "covered_by": "F*, 16 in the cell, or 10.1 a nm²", "face": "MnP-type RhSi(011)", "about": "Part of a network of reactions for the thermal atomic layer deposition of RhSi on itself. The slab was cut from the crystal at rev-vdW-DF2's lattice (a = 5.570, b = 3.107, c = 6.393 Å), and is 7.0 Å thick, with its lowest 50% of atoms held and Si outermost. In rev-vdW-DF2 it had the lowest surface energy of 38 endings of 9 low-index faces that aren't polar, each in its smallest cell, at chemical potentials midway between those of the film's equilibria with its two neighbouring solids. In rev-vdW-DF2's tests of this slab with Cl, CO and an adatom, a finer k-mesh than the energies' moved an energy of adsorption by up to 0.02 eV (1.2%), and more held layers by 0.05 eV (3.8%), where the percentages are of those energies' mean size. The film is taken to be this form of the crystal, though it may grow in another, or be amorphous.", "method": "Plane-wave PAW DFT in our DFT code. rev-vdW-DF2 made the structures and vibrations, from starts that learned potentials proposed, and r²SCAN+rVV10, optB88-vdW and RPBE are single points on those structures. optB88-vdW is close kin to rev-vdW-DF2, so their agreement shows little. RPBE has no dispersion, so it binds large fragments too weakly, to the slab and to each other. A star marks what is adsorbed. Energies are electronic, with no zero-point energy unless they say so. PET-MAD ran with D3 dispersion. The slab is Rh48Si48, with its lowest 48 atoms held, in a cell of 1.58 nm² by 25 Å, with a dipole correction. Its k-mesh is 2×2 shifted for structures and 2×2 shifted for energies, which are extrapolated from a Gaussian smearing of 0.2 eV. Each energy had a search for lower electronic states. rev-vdW-DF2's also tested for a magnet, and the other methods have spin only where it found one. In a bond or a structure the slab's atoms are marked (s) and the layer's (l), and z is from the slab's highest atom under the layer alone. Atoms count as bonded within 1.22 times the sum of their covalent radii plus 0.1 Å, and hollows of different stacking aren't told apart. Wavenumbers are with the slab held still, so by the reduced mass the stretch of a bond to one of its atoms is too low, by up to about half where that atom is much the lighter. The layer is held still too, so the stretch of a heavy atom's bond to one of its light atoms can be several times too low. The layer's copies are spectators, and whatever the equation names is added to them. Every structure has that same count, which stay whole on the slab but are arranged anew, and its energy is taken against the layer alone, as its own search arranged it, which needn't be the lowest way. What is added can squeeze the spectators into the rest of a small cell, which can cost more than on a wide face at this coverage. Only a metal atom that is added, bare or in a complex, may bond to spectators, and not if one of its ligands is their like. Any other bond to one counts as another species, and so as another step. Whether such a layer would form, or last at a process's temperature, isn't tested here. Each reactant and product is at its lowest found, in a cell of its own with the whole layer. But SiCl4* was sought by landing the free molecule, so a lower form may lie behind a barrier. A path may pass through such a form, and the values still count from the given one.", "the_layer_alone_in_rev-vdW-DF2": {"copies_by_their_bonds": {"F to 1 Si": 13, "F to 1 Rh and 1 Si": 3}, "it_rebuilds_the_face": "It moves atoms of the slab by up to about 1.8 Å."}, "search": "The learned potential PET-MAD began 36 scans and 80 guesses with the bonds half made, tried tops in 144 further arrangements of the spectators, and refined the lowest. DFT tried 1 of its lowest paths, and a lower one may exist. Moves between sites, of the spectators too, are taken to be faster than the step.", "known_errors": ["Against 15 barriers of small molecules on Ru, Rh, Ir and NiAl, derived from measurements (three are those of functionals that match molecular beams, one of them RPBE), the mean absolute error was 0.41 eV (46% of the mean size) in rev-vdW-DF2, 0.50 (55%) in r²SCAN+rVV10, 0.35 (39%) in optB88-vdW and 0.16 (18%) in RPBE. On average rev-vdW-DF2 put the 7 from the gas 0.56 eV (77%) too low, the 5 splittings on the surface 0.29 eV (31%) too low and the 3 recombinations 0.28 eV (22%) too high. In rev-vdW-DF2, 29 differences between them of over 0.2 eV (0.87 on average) were 58% off, and 86% had the right sign. So rev-vdW-DF2 missed our pass mark (0.2 eV and 25%, with differences under 50% off and 85% right in sign). RPBE met it. Trends between faces are barely tested. No measured case had a halogen, a precursor or a large ligand, or was on Mo or a silicide.", "That check is of clean faces. Among spectators only two values were checked, water's binding among O on Ru and CO's barrier to burning among O on Rh (with 0.44 of a layer, against the measured 0.5), and the mean absolute error was 0.18 eV (20% of the mean size) in rev-vdW-DF2, 0.33 (37%) in r²SCAN+rVV10, 0.18 (21%) in optB88-vdW and 0.27 (30%) in RPBE. These are too few for a pass.", "A lower arrangement may exist. A fragment that is no step's reactant has seldom had such a start.", "Of 161 random states and tops on covered faces, a search twice as long from another seed found one lower by over 0.1 eV for 29 (18%), by 1.12 eV at most, and only a higher one for 25. It found one for 1 of the 2 that had none.", "In 14 random cases with no spin in the narrower cells, VASP's r²SCAN+rVV10 gave the saddles' heights over their two ends within 0.008 eV of this program's on average (1.0% of their mean size), and 0.04 eV at worst."], "outcome": "The top is a saddle that was converged on DFT's forces, with a negative curvature along its mode. DFT relaxations from its two sides gave the structures before and after it. Those could stop at 0.05 eV/Å, so either may be a shelf and no true minimum. The saddle's mode hardly changes the reacting Si–Cl distance, so it's mainly another motion, such as a turn, a slide or an approach to the slab.", "top_above_the_reactants_eV": {"covered": {"rev-vdW-DF2": 2.14, "r²SCAN+rVV10": 2.27, "optB88-vdW": 2.06, "RPBE": 2.54, "range": "0.48 eV, 21% of their mean size (0.21 eV without RPBE)"}, "clean": {"rev-vdW-DF2": 0.88, "r²SCAN+rVV10": 1.02, "optB88-vdW": 0.88, "RPBE": 1.16}}, "top_above_the_free_molecule_eV": {"covered": {"r²SCAN+rVV10": 1.71, "optB88-vdW": 1.42, "RPBE": 2.97, "signs": "agree"}, "clean": {"rev-vdW-DF2": 0.45, "r²SCAN+rVV10": 0.51, "optB88-vdW": 0.33, "RPBE": 1.44}}, "rise_of_the_top_from_the_clean_face_eV": {"r²SCAN+rVV10": 1.19, "optB88-vdW": 1.09, "RPBE": 1.54, "signs": "agree"}, "rates": {"about": "By transition-state theory, at kT/h over the highest in free energy of the top and the two sides, with no tunnelling, diffusion or count of equivalent paths. Where two fragments meet, a constant is per site, and is to be multiplied by both coverages. The adsorbate's atoms vibrate harmonically on a rigid slab, with imaginary modes and those under 50 cm⁻¹ raised to that, which understates the entropy of what is loosely bound. They leave out the layer's own vibrations and the entropy of its arrangements. The products apart have no energy here, so no rise to them is counted.", "°C": [200, 300, 400], "forward": {"rev-vdW-DF2_zero_point_change_to_the_top_eV": -0.02, "rev-vdW-DF2_prefactor_over_the_top_at_300_°C_per_s": "8.3e+11", "log10_rate_constant_per_s": {"rev-vdW-DF2": [-10.7, -6.7, -3.9], "r²SCAN+rVV10": [-12.1, -7.9, -5.0], "optB88-vdW": [-9.8, -6.0, -3.3], "RPBE": [-15.0, -10.3, -6.9], "range": [5.2, 4.3, 3.6], "range_without_RPBE": [2.3, 1.9, 1.7]}}, "from_the_gas": {"about": "Of an ideal gas that is trapped at every collision, and then either leaves or takes this step, on 15 sites a nm². It assumes a free way to where the path begins, which may be a ready hole in the layer, so the real chance may be orders of magnitude lower.", "collisions_per_site_and_s_at_10_Pa": [6200.0, 5600.0, 5200.0], "log10_chance_per_collision_if_the_way_in_is_free": {"rev-vdW-DF2": [-22.1, -18.9, -16.5], "r²SCAN+rVV10": [-22.6, -19.2, -16.8], "optB88-vdW": [-19.5, -16.6, -14.6], "RPBE": [-36.0, -30.3, -26.3], "range": [16.5, 13.7, 11.7], "range_without_RPBE": [3.1, 2.6, 2.2]}}}, "in_rev-vdW-DF2": {"apart": {"SiCl4*": "no bond to the slab", "Cl*": "Cl to 2 Rh and 1 Si"}, "along_the_path": {"before": {"eV_against_the_top_on_the_structures_mesh": -2.04, "parting_Si2–Cl4_Å": 2.08, "bonded": "no bond to the slab"}, "top": {"eV_against_the_top_on_the_structures_mesh": 0.0, "parting_Si2–Cl4_Å": 3.14, "bonded": "Si to 1 Si; Cl to 2 Rh"}, "after": {"eV_against_the_top_on_the_structures_mesh": -0.7, "parting_Si2–Cl4_Å": 3.69, "bonded": "Si to 1 Si; Cl to 2 Rh"}}, "at_the_top": {"bonds_to_the_slab_Å": {"Si2–Si(s)": [2.89], "Cl4–Rh(s)": [2.34, 2.45]}, "own_bonds_Å": {"Cl1–Si2": 2.05, "Si2–Cl3": 2.04, "Si2–Cl5": 2.05}, "bader_charge_e": -0.18, "bader_charges_e": {"Cl1": -0.67, "Si2": 2.17, "Cl3": -0.66, "Cl4": -0.34, "Cl5": -0.67}, "work_function_eV": {"the_layer_alone": 6.81, "with_it": 6.54}, "wavenumbers_cm-1": "39 48 50 71 84 99 124 165 179 193 220 282 417 560 564", "to_the_nearest_spectators_Å": ["Cl4–F(l) 2.81", "Si2–F(l) 2.88", "Si2–F(l) 2.96"], "structure_Å": "Cl1 0.00 0.00 2.29; Si2 -0.35 1.99 1.99; Cl3 -2.08 2.44 3.00; Cl4 1.92 1.28 -0.05; Cl5 1.20 3.08 2.78; Si(s) -0.70 3.76 -0.27; Rh(s) 2.22 0.22 -2.12; Rh(s) -0.03 1.73 -1.47; F(l) 4.61 0.95 0.68; F(l) -2.05 0.58 0.15; F(l) -1.40 4.55 0.94"}}, "notes": ["In RPBE the reactant lies above the free molecule at this structure, so barriers and rates from that state mean little there."], "doubts": ["Some of these results are doubtful; see the notes after them."], "notes_on_the_results": {"doubts": ["SiCl4*, with the layer, moves an atom of the slab by about 1.74 Å, so it doesn't simply lie on the face as that was cut.", "Cl*, with the layer, moves an atom of the slab by about 2.09 Å, so it doesn't simply lie on the face as that was cut.", "In rev-vdW-DF2 1 of 5 starts of Cl* didn't stay as they were. The lowest of those moved an atom of the surface by 2.4 Å, 0.10 eV below the given state, which may be short-lived.", "On a rigid slab the saddle has no imaginary mode, so its lowest one is left out of the rates.", "The top, with the layer, moves an atom of the slab by about 1.75 Å, so it doesn't simply lie on the face as that was cut."]}, "run_times": ["a search for a fragment's layers with the learned potential PET-MAD (128 atoms): 7,575 s on 16 vCPUs (AMD EPYC).", "anneals by molecular dynamics, and relaxations with a learned potential, and not DFT (112 atoms): 118 s on one shared H100.", "relaxations with a learned potential, and not DFT (112 atoms): 3 s on one shared H100.", "rev-vdW-DF2 relaxation of a slab in our DFT code, 5 runs (112 atoms): 119 to 319 s each on 16 vCPUs (AMD EPYC, Intel Xeon).", "rev-vdW-DF2 single point on a slab in our DFT code, with a search for lower electronic states, 4 runs (112 to 117 atoms): 35 to 726 s each on 16 vCPUs (AMD EPYC, Intel Xeon).", "a search for a fragment's poses with the learned potential PET-MAD (101 atoms): 840 s on 16 vCPUs (AMD EPYC).", "a search for a step's saddles with the learned potential PET-MAD, 2 runs (101 to 117 atoms): 2,468 to 4,281 s each on 16 vCPUs (AMD EPYC, Intel Xeon).", "a search for a fragment's poses among spectators with the learned potential PET-MAD (117 atoms): 831 s on 16 vCPUs (AMD EPYC).", "rev-vdW-DF2 search for a saddle and its ends in our DFT code, with the learned potential PET-MAD choosing the steps (117 atoms): 3,599 s on 16 vCPUs (Intel Xeon).", "r²SCAN+rVV10 single point on a slab in our DFT code, with a search for lower electronic states, 2 runs (112 to 117 atoms): 139 to 165 s each on 16 vCPUs (AMD EPYC).", "optB88-vdW single point on a slab in our DFT code, with a search for lower electronic states, 2 runs (112 to 117 atoms): 41 to 143 s each on 16 vCPUs (AMD EPYC, Intel Xeon).", "RPBE single point on a slab in our DFT code, with a search for lower electronic states, 2 runs (112 to 117 atoms): 32 to 46 s each on 16 vCPUs (AMD EPYC, Intel Xeon).", "rev-vdW-DF2 force constants of an adsorbate by finite differences in our DFT code (117 atoms): 1,635 s on 16 vCPUs (Intel Xeon)."]}